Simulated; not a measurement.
{"formula": "Li2Mn3O7", "space_group": "P-1", "property": "orbital make-up of the electronic states", "method": {"name": "r²SCAN+U (U = 1.7 eV on Mn), with Löwdin's projections of the states", "program": "our DFT code", "known_error": "In our tests on eleven compounds of Cr to Ni, VASP's U, which acts on other orbitals than our DFT code's, gave the d states 1 to 9 points more of the valence edge, in one made the lowest empty state another band's, and moved the d states' centre up by up to 0.4 eV and the anion's p down by up to 0.6 in the five where those were compared, while another choice of orbitals often changes a share by 10 to 60% of itself."}, "notes": ["Our DFT code projects the states on free atoms' orbitals, made orthogonal by Löwdin's method, and our own script averages over energy, so counts and shares are approximate.", "A shell's centre is the mean energy of the middle 80% of its filled states, over all its element's atoms, and its marks are the means around their 10% and 90% points. Its count includes its share of the bonds, so a formally empty shell has one too.", "What a shell has below the lowest energy that is counted, as in the 2s bands of N, O and F, is left out, so its count can be short.", "Energies are from the valence-band top, and states are counted down to −12 eV. A shell may have gaps between its marks, so its centre is a mean and needn't be a level. Weight in a distant band can pull a mark far out, and the centre too.", "The U lowers the filled states of the shell that it acts on and raises the empty ones, so these figures depend on its size.", "The shares of the highest filled and the lowest empty state are means over any states that are degenerate with them. Those within 0.3 eV can differ, since a flatter band nearby can outweigh that state.", "The rest of the states lies in shells that aren't named, such as most elements' outer s, or in no orbital, as between the atoms. Most metals' empty p shells aren't projected on, so their neighbours' counts and shares take in part of that weight.", "The remaining notes are on the crystal's structure and ground state.", "In our tests on oxides, the gap in r²SCAN with a U missed measured ones by 0.5 eV on average, and was about as often too wide as too narrow.", "r²SCAN+U can choose the wrong magnetic order, or give one to a crystal that really has none."], "caution": "The crystal's structure or ground state is in some doubt; see the notes after the results.", "structure": {"cell": {"a": 5.913, "b": 6.406, "c": 7.513, "alpha": 104.05, "beta": 111.72, "gamma": 104.92}, "sites": [["Li", "2i", 0.2216, 0.2224, 0.0687], ["Li", "2i", 0.2194, 0.3475, 0.5323], ["Mn", "2i", 0.1423, 0.6421, 0.2218], ["Mn", "2i", 0.2828, 0.7765, 0.9219], ["Mn", "2i", 0.4197, 0.9208, 0.641], ["O", "2i", 0.0764, 0.3604, 0.2566], ["O", "2i", 0.0831, 0.7884, 0.4308], ["O", "2i", 0.2107, 0.9122, 0.1433], ["O", "2i", 0.2147, 0.5072, 0.9907], ["O", "2i", 0.3483, 0.0528, 0.8619], ["O", "2i", 0.3967, 0.6747, 0.7301], ["O", "2i", 0.4963, 0.2034, 0.5746]], "relaxed_in": "r²SCAN+U (U = 1.7 eV on Mn)", "starting_structure": "a calculated one from the Materials Project"}, "values": {"filled_shells": {"Mn 3d": {"electrons_per_atom": 4.8, "centre_eV": -4.02, "lower_mark_eV": -6.1, "upper_mark_eV": -1.5}, "O 2p": {"electrons_per_atom": 5.0, "centre_eV": -2.97, "lower_mark_eV": -5.4, "upper_mark_eV": -0.9}}, "shares_within_0.3_eV_of_the_valence_band_top_percent": {"O 2p": 78, "Mn 3d": 20, "the rest": 2}, "shares_within_0.3_eV_of_the_conduction_band_bottom_percent": {"Mn 3d": 54, "O 2p": 37, "the rest": 8}, "shares_of_the_highest_filled_state_percent": {"O 2p": 78, "Mn 3d": 20, "the rest": 2}, "shares_of_the_lowest_empty_state_percent": {"Mn 3d": 56, "O 2p": 33, "the rest": 10}, "other_spins_edge_below_the_valence_band_top_eV": 0.48, "other_spins_edge_above_the_conduction_band_bottom_eV": 0.45, "top_and_bottom_have_opposite_spins": false}, "ground_state": {"method": "r²SCAN+U", "program": "our DFT code", "energy_above_hull_meV_per_atom": 18, "magnetic_order": "ferromagnetic", "kind_of_order_is_decided_in_this_method": false}, "notes_on_the_results": {"notes": ["The remaining notes are on the crystal's structure and ground state.", "The magnetic order is undecided, since the lowest states are too close to rank with confidence.", "The gap depends on the order: in r²SCAN+U and on the same k-points, another state, with opposed spins and no net moment, has a gap that is 0.21 eV wider."]}, "run_times": {"this_property": ["Our DFT code, r²SCAN+U single point with density of states (24 atoms, 100 k-points, 990-point k-mesh for the density of states, spin-polarised): 4.5 min on 16 vCPUs (Intel Xeon)."]}}